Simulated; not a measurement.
{"formula": "Cs2MnVBr6", "space_group": "Fm-3m", "property": "effective masses", "method": {"name": "r²SCAN+U+rVV10 without spin–orbit coupling or phonons, as the bare bands' conductivity masses, averaged over each edge's carriers at 300 K", "program": "The DFT code and BoltzTraP2 26.3.1"}, "notes": ["The distance to the next band is the least at one k-point, among the states within 0.1 eV of the edge.", "A density-of-states mass is that of one band with both spins which would hold as many carriers.", "Spin–orbit coupling splits a degenerate valence top, and in our tests on nine cubic crystals made the holes' density-of-states mass 1.8 times lighter.", "The moments are held in their order, which a real crystal may have lost at 300 K. Another order, even of nearly the same energy, can halve or double a heavy mass.", "These masses can depend strongly on the U, and with the same U two codes differed by a quarter in one of our tests. Real carriers in such a crystal may hop as small polarons, which are left out.", "The remaining notes are on the crystal's structure and ground state.", "In our tests on five chlorides and bromides, the gap in r²SCAN with a U was up to 1.5 eV too narrow.", "r²SCAN+U+rVV10 can choose the wrong magnetic order, or give one to a crystal that really has none."], "caution": "Some of these results are doubtful; see the notes after them.", "values": {"electron_mass_mₑ": 0.69, "electron_density_of_states_mass_mₑ": 0.89, "effective_density_of_conduction_states_at_300_K_per_cm3": 2.1e+19, "conduction_bottom_at": "X", "distance_to_the_next_conduction_band_of_its_spin_eV": 1.17, "distance_to_the_conduction_bottom_of_the_other_spin_eV": 0.85, "hole_mass_mₑ": 4.0, "hole_density_of_states_mass_mₑ": 9.0, "effective_density_of_valence_states_at_300_K_per_cm3": 6.8e+20, "valence_top_at": "X", "distance_to_the_next_valence_band_of_its_spin_eV": 0.0, "distance_to_the_valence_top_of_the_other_spin_eV": 1.09}, "structure": {"cell": {"a": 10.689}, "sites": [["Cs", "8c", 0.25, 0.25, 0.25], ["Mn", "4a", 0, 0, 0], ["V", "4b", 0.5, 0.5, 0.5], ["Br", "24e", 0.2509, 0, 0]], "relaxed_in": "r²SCAN+U+rVV10 (U = 1.7 eV on Mn and 1 eV on V)", "starting_structure": "a calculated one from the Alexandria database"}, "ground_state": {"method": "r²SCAN+U+rVV10", "program": "dft", "energy_above_hull_meV_per_atom": 47, "magnetic_order": "ferromagnetic"}, "notes_on_the_results": {"notes": ["Two bands of one spin meet at the valence top, to within 5 meV."], "on_the_method": {"known_error": "We have no test on magnets or on bands as narrow as its holes', whose masses depend strongly on the functional and the U, and whose real carriers often hop as small polarons."}}, "run_times": {"this_property": ["r²SCAN+U+rVV10 single point with band energies, 5 runs (10 atoms, 128 k-points, spin-polarised): from 8 s (bands at 16 k-points) to 49 s (bands at 320 k-points) on 16 vCPUs (Intel Xeon), summing to 2.5 min.", "r²SCAN+U+rVV10 single point with band energies (10 atoms, 128 k-points, bands at 1 k-point, spin-polarised): 15 s on 4 vCPUs (Intel Xeon).", "BoltzTraP2, band interpolation and Boltzmann transport (10 atoms, 4 bands, 169 irreducible k-points): 4 s on 4 vCPUs (Intel Xeon).", "Together these used 41 vCPU-minutes."]}}